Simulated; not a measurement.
{"formula": "Sr3Au4Ge4", "space_group": "Immm", "property": "plasma frequency and Fermi velocity", "method": {"name": "r²SCAN", "program": "Our DFT code and BoltzTraP2 26.3.1", "known_error": "In our tests on 28 metals, its plasma frequencies missed the measured ones by 13% in the median and were mostly too high, most of all in the magnets Fe and FeSn, at 1.7 and 2.6 times the measured."}, "notes": ["BoltzTraP2 interpolated the bands from 972 irreducible k-points. The sums over the Fermi surface are at 300 K, without spin–orbit coupling. The plasma frequency is Drude's, unscreened. All electrons are taken to have one mean free path λ, which isn't calculated. Correlations that make electrons heavier are left out."], "caution": "The crystal's structure or ground state is in some doubt; see the notes after the results.", "values": {"plasma_frequency_eV": 3.64, "rms_fermi_velocity_1e5_m_per_s": 4.94, "resistivity_times_mean_free_path_1e-16_ohm_m2": 21.1, "lowest_plasma_frequency_eV": 2.43, "highest_plasma_frequency_eV": 4.48, "resistivity_times_mean_free_path_along_best_axis_1e-16_ohm_m2": 14.9, "resistivity_times_mean_free_path_along_worst_axis_1e-16_ohm_m2": 48.2}, "structure": {"cell": {"a": 4.495, "b": 4.497, "c": 25.921}, "sites": [["Sr", "2a", 0, 0, 0], ["Sr", "4j", 0.5, 0, 0.3509], ["Au", "4i", 0, 0, 0.4459], ["Au", "4j", 0.5, 0, 0.1958], ["Ge", "4i", 0, 0, 0.2498], ["Ge", "4j", 0.5, 0, 0.0972]], "relaxed_in": "r²SCAN", "starting_structure": "a calculated one from the Alexandria database"}, "ground_state": {"method": "r²SCAN", "program": "our DFT code", "energy_above_hull_meV_per_atom": 41, "magnetic_order": "none"}, "repeats": [{"of": "a sum over the Fermi surface", "report": ["Fermi surface at 300 K, on the structure that our DFT code relaxed, by BoltzTraP2 on VASP's bands in r²SCAN without spin–orbit coupling.", "The plasma frequency is 4.48 eV along b, 3.72 along a and 2.43 along c, with a root mean square of 3.64. The root-mean-square velocity is 4.93 × 10⁵ m/s. On its own k-mesh and at 300 K, this sum has 0.50 states per eV and atom at the Fermi level.", "With one mean free path for all electrons, the resistivity times that path is 14.9 × 10⁻¹⁶ Ω m² along b, 18.2 along a and 48.2 along c, with a harmonic mean of 21.0.", "Each run chooses its own uniform k-mesh, which here has 6,125 points, so part of any difference from another run may be the mesh's."], "run_times": {"this_calculation": ["BoltzTraP2, band interpolation and Boltzmann transport, 4 runs (11 atoms, 8 bands): from 4 s (67 irreducible k-points) to 12 s (972 irreducible k-points) on 4 vCPUs (AMD EPYC), summing to 27 s."]}}], "notes_on_the_results": {"notes": ["The plasma frequency is 4.48 eV along b, 3.71 along a and 2.43 along c, with a root mean square of 3.64. On their own k-mesh, these sums have 0.49 states per eV and atom at the Fermi level.", "The resistivity times λ is 14.9 × 10⁻¹⁶ Ω m² along b, 18.3 along a and 48.2 along c, with a harmonic mean of 21.1.", "The remaining notes are on the crystal's structure and ground state.", "The crystal lies 41 meV per atom above another structure of this formula, one from OQMD in space group Immm too but with its atoms arranged differently."]}, "run_times": {"this_property": ["Our DFT code, r²SCAN single point with band energies, 7 runs (11 atoms, 200 k-points): from 8 s (bands at 67 k-points) to 62 s (bands at 972 k-points) on 16 vCPUs, summing to 3.4 min.", "BoltzTraP2, band interpolation and Boltzmann transport, 4 runs (11 atoms, 8 bands): from 4 s (67 irreducible k-points) to 9 s (972 irreducible k-points) on 4 vCPUs (AMD EPYC), summing to 22 s.", "Together these used 56 vCPU-minutes."]}}